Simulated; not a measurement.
{"title": "Ligand exchange on a hydrogen-ended face, on Si(100)-(2×1), with one H on each dimer atom: InCp binds at Si–H and loses Cp as CpH", "sort": "ligand exchange on a hydrogen-ended face", "process": "Steps of this sort occur in a precursor's half-cycle of atomic layer deposition. These molecules and this surface are one of many combinations that were calculated for comparison, and need not be a working process.", "equation": "Si–H* + InCp → Si–In* + CpH", "notation": "A star marks what is bound to the surface. Cp is cyclopentadienyl.", "surface": "Si(100)-(2×1), with one H on each dimer atom", "molecules": ["InCp, (cyclopentadienyl)indium", "CpH, cyclopentadiene"], "series": [{"series": "on several surfaces: InCp binds at X–H and loses Cp as CpH", "what_changes": "the surface", "here": "Si(100)-(2×1), with one H on each dimer atom"}], "method": {"slab": "The slab was cut from the bulk crystal, with 7 atomic layers and an H-capped back. The lowest 2 layers and their H are held. The cell has r²SCAN+rVV10's own lattice constants. This is the flat monohydride, whereas a wafer that was last cleaned in HF is rougher and richer in H. For this record DFT relaxed all but the 32 held atoms of the slab's 80 (Si₅₆H₂₄), in a periodic cell of 10.87 by 10.87 Å at 90° (1.18 nm²) that is 27.5 Å high. Any DFT that went into making the slab beforehand, as for its lattice constants, was done in our DFT code, another plane-wave PAW code.", "dft": "Plane-wave PAW DFT in VASP 6.6.1, with a cutoff of 500 eV, a 2×2 mesh of k-points shifted from Γ by 0.5 and 0.5 of a step, Gaussian smearing of 0.01 eV and a dipole correction. Each gas is one molecule in a box, at the same cutoff. The PAW datasets are VASP's C_GW_new, H_GW, In_d and Si, whose projectors are applied in real space on slabs. Structures were converged on r²SCAN+rVV10's own forces, to 0.03 eV/Å unless a doubt says otherwise, by our optimiser, in which a learned potential only chooses the next point. Each energy is then a single point from a fresh start, with its total moment held at a whole number. Where a closed shell on a slab had orbitals that polarise easily, or a narrow gap, a start with opposed moments was tried too, and a triplet if that won, if the gap was narrow or, in r²SCAN+rVV10, if one atom had filled and empty levels close together. A molecule with a small gap was tried at other total moments. Other methods began from r²SCAN+rVV10's moments, and on a slab kept an open shell's total. The lowest state is given, and that search can miss a lower one. The values in HSE06-D3(BJ), rev-vdW-DF2 and RPBE are such single points on r²SCAN+rVV10's structures, and not those methods' own minima or saddles. RPBE has no dispersion term, so can put a state that dispersion binds, as it does a large adsorbed molecule, far too high. Short launches in RPBE start each run, seed its spins, and print the charges of r²SCAN+rVV10's orbitals, which they then hold still. Their energies and forces, of which VASP can warn, aren't used.", "search": "Paths were searched with the potential PET-MAD (PET-MAD-S 1.6, learned from r²SCAN without spin), with D3(BJ) added. From 2 choices of reacting atoms it relaxed 207 poses with the bonds half made, tried to climb from 19 of them to saddles, and drove the bonds from 20 other starts, and found 39 paths, repeats included. A second learned potential made 144 further searches for saddles and relaxed 200 poses of the adsorbed gas. 6 of the lowest paths were then tried in DFT. The record gives one that runs downhill from the gas if there is one, and otherwise the lowest, preferring those without side reactions. Each saddle has a negative curvature in DFT, and was followed down on both sides. A lower path, or another reaction altogether, may exist. Any barrier between the gas and the path's start wasn't searched for in DFT.", "clusters": "A value “on a cluster” is the slab's in HSE06-D3(BJ), plus the named method's less HSE06-D3(BJ)'s on C5H21InSi9, which is cut from each structure around the reacting atoms, with H on its 12 cut bonds. A gas is its own cluster. Those runs are PySCF's, all-electron and scalar-relativistic (X2C), with density fitting and no counterpoise correction. The functionals are in x2c-TZVPPall with added diffuse functions, and the VV10 and rVV10 terms are evaluated on densities that were converged without them. Whatever the cluster leaves out, such as most of a molecule's binding by dispersion, stays the hybrid's. As a test of the cut, the change from r²SCAN+rVV10 to HSE06-D3(BJ) in the barrier differs by 0.11 eV between cluster and slab, or 9% of that value. In six other cases, ωB97M-V's values on a cluster lay a mean 0.07 eV (6%) from its values on the whole slab in our DFT code, mostly binding more, and 0.19 eV (25%) for one adsorption.", "zero_point_terms": "They are harmonic, from the vibrations of 17 atoms at and around the reacting bonds, with all the others held. Each is for r²SCAN+rVV10's own states, and needn't suit a method whose value is between others. DFT's are from central differences of 0.03 Å, which soften the turning of an X–H, so that a free H₂'s or HF's reads up to about 200i cm⁻¹. "}, "known_errors": ["This sort of step hasn't been checked against measurements. Where 17 of our saddles' energies from the gas were set against experiments, mostly for small molecules on silicon and metals, r²SCAN+rVV10 was off by 0.38 eV on average (70% of their mean size), and too low in 16. On the same structures the error was 0.30 eV (55%) in rev-vdW-DF2, 0.28 eV (51%) in RPBE. These checks, and any counts of repeated searches, are from calculations in our DFT code, another code. On our DFT code's structures for 81 cases, VASP's barriers and energies differed from that code's by a mean 0.016 eV in r²SCAN+rVV10 (1.4% of their mean size), by 0.009 eV or less in HSE06-D3(BJ) and RPBE (under 1%), and by 0.031 eV in rev-vdW-DF2 (3%). In the 38 quickest of 64 cases that were repeated whole, r²SCAN+rVV10's values differed by a median 0.013 eV (1%). But three of those searches ended with another path or site, and had values up to fourfold, or 1.5 eV, apart.", "In 97 random steps of this kind, searched with one potential, a second search with twice the tries found a path more than 0.1 eV lower, or one with no barrier, in 16, where barriers averaged 0.9 eV. Three slower ones hadn't ended, and neither search can find a mechanism that wasn't among its routes.", "In our DFT code, a finer k-mesh moved barriers and reaction energies by under 0.01 eV on average (under 1%), and by 0.17 eV at most.", "Energies are electronic ones, extrapolated to no smearing, with no zero-point, thermal or entropy terms and no spin–orbit coupling. They hold for this slab and coverage, and the slab's size wasn't varied for this case."], "reacting_bonds": {"site_and_mechanism": "at a SiH bonded to three Si, with that group's own hydrogen", "bonds_to_form": ["H79–C83", "In81–Si55"], "bonds_to_break": ["Si55–H79"], "bonds_free_to_break_or_stay": ["In81–C82", "In81–C83", "In81–C84", "In81–C85", "In81–C86"]}, "outcome": "One saddle was found on the path.", "values": [{"quantity": "barrier", "definition": "The energy of the saddle less that of the adsorbed complex. The path itself starts 0.03 eV above the latter, and no barrier between those two was calculated.", "eV": {"r²SCAN+rVV10": 1.21, "HSE06-D3(BJ)": 1.05, "rev-vdW-DF2": 1.08, "RPBE": 1.38, "ωB97M-V on a cluster": 1.51}, "agreement": "The slab's 3 methods with dispersion span 0.16 eV, or 13% of r²SCAN+rVV10's value.", "zero_point_term_to_add_eV": {"r²SCAN+rVV10": -0.07}}, {"quantity": "saddle's energy from the gas", "definition": "The energy of the saddle less that of the reactants apart. It's negative where the saddle lies below the gas's level.", "eV": {"r²SCAN+rVV10": 0.88, "HSE06-D3(BJ)": 0.62, "rev-vdW-DF2": 0.75, "RPBE": 1.62, "ωB97M-V on a cluster": 1.12}, "agreement": "The slab's 3 methods with dispersion agree on the sign, and span 0.26 eV, or 30% of r²SCAN+rVV10's value. RPBE, without dispersion, has the same sign as r²SCAN+rVV10.", "zero_point_term_to_add_eV": {"r²SCAN+rVV10": -0.07}}, {"quantity": "reverse barrier", "definition": "The energy of the saddle less that of the path's end.", "eV": {"r²SCAN+rVV10": 0.6, "HSE06-D3(BJ)": 0.67, "rev-vdW-DF2": 0.55, "RPBE": 0.77, "ωB97M-V on a cluster": 0.93}, "agreement": "The slab's 3 methods with dispersion span 0.12 eV, or 20% of r²SCAN+rVV10's value.", "zero_point_term_to_add_eV": {"r²SCAN+rVV10": -0.15}}, {"quantity": "largest rise", "definition": "Each method's own largest rise from one state to a later one, between the reactants and the products, among the states that it calculated. In r²SCAN+rVV10 it's from the adsorbed complex to the saddle.", "eV": {"r²SCAN+rVV10": 1.21, "HSE06-D3(BJ)": 1.05, "rev-vdW-DF2": 1.08, "RPBE": 1.62, "ωB97M-V on a cluster": 1.51}, "agreement": "The slab's 3 methods with dispersion span 0.16 eV, or 13% of r²SCAN+rVV10's value.", "zero_point_term_to_add_eV": {"r²SCAN+rVV10": -0.07}}, {"quantity": "adsorption energy", "definition": "The energy of the adsorbed complex less that of the reactants apart. It's negative where the gas binds, before it reacts. Only places near the reacting sites were searched.", "eV": {"r²SCAN+rVV10": -0.33, "HSE06-D3(BJ)": -0.43, "rev-vdW-DF2": -0.33, "RPBE": 0.24, "ωB97M-V on a cluster": -0.39}, "agreement": "The slab's 3 methods with dispersion agree on the sign, and span 0.10 eV, or 30% of r²SCAN+rVV10's value. RPBE, without dispersion, has the opposite sign to r²SCAN+rVV10.", "zero_point_term_to_add_eV": {"r²SCAN+rVV10": 0.0}}, {"quantity": "reaction energy", "definition": "The energy of the products apart less that of the reactants apart. It's negative where the step releases energy. The surface after was relaxed from this path's end, and may not be in its lowest form.", "eV": {"r²SCAN+rVV10": 0.83, "HSE06-D3(BJ)": 0.48, "rev-vdW-DF2": 0.69, "RPBE": 0.83, "ωB97M-V on a cluster": 0.71}, "agreement": "The slab's 3 methods with dispersion agree on the sign, and span 0.35 eV, or 42% of r²SCAN+rVV10's value. RPBE, without dispersion, has the same sign as r²SCAN+rVV10.", "zero_point_term_to_add_eV": {"r²SCAN+rVV10": 0.06}}, {"quantity": "reaction energy before anything leaves", "definition": "The energy of the path's end less that of the reactants apart.", "eV": {"r²SCAN+rVV10": 0.28, "HSE06-D3(BJ)": -0.05, "rev-vdW-DF2": 0.2, "RPBE": 0.85, "ωB97M-V on a cluster": 0.19}, "agreement": "The slab's 3 methods with dispersion disagree on the sign, and span 0.33 eV, or 118% of r²SCAN+rVV10's value. RPBE, without dispersion, has the same sign as r²SCAN+rVV10.", "zero_point_term_to_add_eV": {"r²SCAN+rVV10": 0.08}}, {"quantity": "desorption energy of what leaves", "definition": "The energy of the products apart less that of the path's end. It includes the surface's relaxation afterwards, and no barrier to it was searched for.", "eV": {"r²SCAN+rVV10": 0.55, "HSE06-D3(BJ)": 0.53, "rev-vdW-DF2": 0.49, "RPBE": -0.02, "ωB97M-V on a cluster": 0.52}, "agreement": "The slab's 3 methods with dispersion agree on the sign, and span 0.06 eV, or 11% of r²SCAN+rVV10's value.", "zero_point_term_to_add_eV": {"r²SCAN+rVV10": -0.02}}], "rate_constants": {"about": "log₁₀ of rates in s⁻¹ over one saddle at one site, by harmonic transition-state theory. Each takes its method's energies, and r²SCAN+rVV10's quantum vibrations of the atoms that the zero-point terms cover, with those under 50 cm⁻¹ raised to that. The spread is that of the methods with dispersion. It isn't the whole error, since tunnelling, other paths, anharmonic motion and the other atoms' entropy are left out. None is given where a barrier is too low for the theory, or from a molecule that the method binds by under 3kT. They haven't been checked against measurements, and aren't rates of growth or etching.", "tables": [{"of": "From the gas over the saddle. It's for a free site and an ideal gas at 1 Torr, and holds while adsorbed molecules mostly desorb again. None is given where they would mostly fill the site.", "rates": [{"celsius": 100, "log10_per_second": {"r²SCAN+rVV10": -9.8, "HSE06-D3(BJ)": -6.3, "rev-vdW-DF2": -8.1, "RPBE": -19.8, "ωB97M-V on a cluster": -13.0}, "spread_in_decades": 6.7}, {"celsius": 200, "log10_per_second": {"r²SCAN+rVV10": -7.3, "HSE06-D3(BJ)": -4.5, "rev-vdW-DF2": -5.9, "RPBE": -15.1, "ωB97M-V on a cluster": -9.8}, "spread_in_decades": 5.3}, {"celsius": 300, "log10_per_second": {"r²SCAN+rVV10": -5.6, "HSE06-D3(BJ)": -3.3, "rev-vdW-DF2": -4.5, "RPBE": -12.1, "ωB97M-V on a cluster": -7.7}, "spread_in_decades": 4.4}, {"celsius": 400, "log10_per_second": {"r²SCAN+rVV10": -4.4, "HSE06-D3(BJ)": -2.4, "rev-vdW-DF2": -3.4, "RPBE": -9.9, "ωB97M-V on a cluster": -6.2}, "spread_in_decades": 3.8}]}, {"of": "From the adsorbed complex over the saddle. The molecule can desorb instead, so this doesn't rank gases by how readily they react.", "rates": [{"celsius": 100, "log10_per_second": {"r²SCAN+rVV10": -2.8, "HSE06-D3(BJ)": -0.6, "rev-vdW-DF2": -1.1, "RPBE": null, "ωB97M-V on a cluster": -6.9}, "spread_in_decades": 6.3}, {"celsius": 200, "log10_per_second": {"r²SCAN+rVV10": 0.5, "HSE06-D3(BJ)": 2.2, "rev-vdW-DF2": 1.8, "RPBE": null, "ωB97M-V on a cluster": -2.7}, "spread_in_decades": 4.9}, {"celsius": 300, "log10_per_second": {"r²SCAN+rVV10": 2.6, "HSE06-D3(BJ)": 4.0, "rev-vdW-DF2": 3.7, "RPBE": null, "ωB97M-V on a cluster": 0.0}, "spread_in_decades": 4.0}, {"celsius": 400, "log10_per_second": {"r²SCAN+rVV10": 4.1, "HSE06-D3(BJ)": 5.3, "rev-vdW-DF2": 5.1, "RPBE": null, "ωB97M-V on a cluster": 1.9}, "spread_in_decades": 3.4}]}, {"of": "Backwards from the path's end over the saddle. The molecule can desorb instead, so this doesn't rank gases by how readily they react.", "rates": [{"celsius": 100, "log10_per_second": {"r²SCAN+rVV10": 5.8, "HSE06-D3(BJ)": 4.9, "rev-vdW-DF2": 6.5, "RPBE": null, "ωB97M-V on a cluster": 1.4}, "spread_in_decades": 5.1}, {"celsius": 200, "log10_per_second": {"r²SCAN+rVV10": 7.1, "HSE06-D3(BJ)": 6.4, "rev-vdW-DF2": 7.6, "RPBE": null, "ωB97M-V on a cluster": 3.6}, "spread_in_decades": 4.0}, {"celsius": 300, "log10_per_second": {"r²SCAN+rVV10": 7.9, "HSE06-D3(BJ)": 7.3, "rev-vdW-DF2": 8.4, "RPBE": null, "ωB97M-V on a cluster": 5.1}, "spread_in_decades": 3.3}, {"celsius": 400, "log10_per_second": {"r²SCAN+rVV10": 8.6, "HSE06-D3(BJ)": 8.0, "rev-vdW-DF2": 8.9, "RPBE": null, "ωB97M-V on a cluster": 6.1}, "spread_in_decades": 2.8}]}]}, "notes": ["A separate search over sites and conformers found no product of this equation alone that lies more than 0.05 eV below this path's.", "HSE06-D3(BJ)'s exact exchange is on VASP's coarser grid (PRECFOCK = Fast). "], "states": {"about": "All of these are r²SCAN+rVV10's, unless a key names another method. An atom's number is its place in the cell, and a bonded neighbour is any atom within about 1.3 times the sum of the covalent radii, which at a saddle can be a mere contact. Energies count from the surface before the step, with any arriving gas far away. An imaginary wavenumber is from DFT's curvature along a direction that the optimiser's model gave, so its size is roughly a lower limit. Stiff vibrations are the harmonic ones above 1300 cm⁻¹, of the atoms around the reacting bonds alone. A slab's gap and edges are those of the whole thin slab at its k-points, surface states and underside included, so they aren't the material's own. Those points omit Γ, so they can overstate even the slab's gap, and serve only to compare states. Where a molecule has no bound empty level, its LUMO is a state of its box. The dipole is the whole cell's, and is positive where its positive end is on top. Bader's charges are left out where their basins were doubtful, and on a slab with covalent bonds between like atoms, where their signs can mislead. Hirshfeld's are on another scale, and are usually several times smaller. ", "in_order": [{"state": "the surface before the step", "is": "a minimum", "lengths_Å": {"Si55–H79": 1.49}, "stiff_vibrations_per_cm": [2153, 2159], "bonded_neighbours_Å": {"Si55": "H79 1.49, Si47 2.35, Si42 2.36, Si54 2.41", "H79": "Si55 1.49"}, "hirshfeld_charges_e": {"Si55": 0.07, "H79": -0.07}, "gap_eV": {"r²SCAN+rVV10": 1.69, "HSE06-D3(BJ)": 2.12}, "band_edges_from_the_vacuum_eV": {"r²SCAN+rVV10": {"highest_filled": -5.25, "lowest_empty": -3.56}, "HSE06-D3(BJ)": {"highest_filled": -5.5, "lowest_empty": -3.38}}, "dipole_e_Å": 0.04}, {"state": "the arriving gas", "is": "a molecule of InC₅H₅", "lengths_Å": {"In81–C82": 2.61, "In81–C83": 2.61, "In81–C84": 2.61, "In81–C85": 2.61, "In81–C86": 2.61}, "bonded_neighbours_Å": {"In81": "C86 2.61, C82 2.61, C85 2.61, C83 2.61, C84 2.61", "C82": "H87 1.08, C83 1.42, C86 1.42, In81 2.61", "C83": "H88 1.08, C82 1.42, C84 1.42, In81 2.61", "C84": "H89 1.08, C83 1.42, C85 1.42, In81 2.61", "C85": "H90 1.08, C84 1.42, C86 1.42, In81 2.61", "C86": "H91 1.08, C82 1.42, C85 1.42, In81 2.61"}, "hirshfeld_charges_e": {"In81": 0.23, "C82": -0.09, "C83": -0.09, "C84": -0.09, "C85": -0.09, "C86": -0.09}, "homo_lumo_gap_eV": {"r²SCAN+rVV10": 4.86, "HSE06-D3(BJ)": 5.27}}, {"state": "the adsorbed complex", "is": "a minimum off the path, the lowest that was found with the gas whole, which may lie at another site", "energy_eV": -0.33, "lengths_Å": {"In81–C82": 2.61, "In81–C83": 2.61, "In81–C84": 2.63, "In81–C85": 2.63, "In81–C86": 2.62, "In81–H80": 3.11, "In81–H79": 3.23}, "bonded_neighbours_Å": {"H79": "Si55 1.49", "H80": "Si56 1.49", "In81": "C82 2.61, C83 2.61, C86 2.62, C84 2.63, C85 2.63", "C82": "H87 1.08, C83 1.42, C86 1.42, In81 2.61", "C83": "H88 1.08, C82 1.42, C84 1.42, In81 2.61", "C84": "H89 1.08, C85 1.42, C83 1.42, In81 2.63", "C85": "H90 1.08, C84 1.42, C86 1.42, In81 2.63", "C86": "H91 1.08, C85 1.42, C82 1.42, In81 2.62"}, "hirshfeld_charges_e": {"H79": -0.07, "H80": -0.07, "In81": 0.25, "C82": -0.09, "C83": -0.09, "C84": -0.09, "C85": -0.09, "C86": -0.09}, "gap_eV": {"r²SCAN+rVV10": 1.69, "HSE06-D3(BJ)": 2.12}, "dipole_e_Å": 0.1}, {"state": "the path's start", "is": "a minimum", "energy_eV": -0.3, "lengths_Å": {"H79–C83": 3.13, "In81–Si55": 4.05, "Si55–H79": 1.49, "In81–C82": 2.62, "In81–C83": 2.62, "In81–C84": 2.61, "In81–C85": 2.62, "In81–C86": 2.62}}, {"state": "the saddle", "is": "a saddle", "energy_eV": 0.88, "lengths_Å": {"H79–C83": 1.43, "In81–Si55": 3.0, "Si55–H79": 1.79, "In81–C82": 3.42, "In81–C83": 3.64, "In81–C84": 3.35, "In81–C85": 2.76, "In81–C86": 2.81}, "angles_deg": {"Si55–H79–C83": 169, "In81–C83–H79": 46, "H79–Si55–In81": 67, "C82–In81–Si55": 70, "C83–In81–Si55": 57, "C84–In81–Si55": 71, "C85–In81–Si55": 93, "C86–In81–Si55": 92}, "imaginary_wavenumber_per_cm": 932, "bonded_neighbours_Å": {"Si55": "H79 1.79, Si42 2.36, Si47 2.40, Si54 2.41, In81 3.00", "H79": "Si55 1.79", "In81": "Si55 3.00, Si47 3.16", "C82": "H87 1.08, C86 1.38, C83 1.44", "C83": "H88 1.08, C82 1.44, C84 1.44", "C84": "H89 1.08, C85 1.38, C83 1.44", "C85": "H90 1.08, C84 1.38, C86 1.44", "C86": "H91 1.08, C82 1.38, C85 1.44"}, "hirshfeld_charges_e": {"Si55": -0.02, "H79": -0.01, "In81": 0.32, "C82": -0.06, "C83": -0.07, "C84": -0.06, "C85": -0.09, "C86": -0.09}, "gap_eV": {"r²SCAN+rVV10": 1.22, "HSE06-D3(BJ)": 1.56}, "dipole_e_Å": 0.12, "other_bonds_since_the_reactants": "Si47–In81 formed"}, {"state": "the path's end", "is": "a minimum", "energy_eV": 0.28, "lengths_Å": {"H79–C83": 1.1, "In81–Si55": 2.75, "Si55–H79": 3.02, "In81–C82": 3.4, "In81–C83": 3.8, "In81–C84": 3.42, "In81–C85": 2.9, "In81–C86": 2.89}, "bonded_neighbours_Å": {"Si55": "Si42 2.37, Si47 2.38, Si54 2.42, In81 2.75", "H79": "C83 1.10", "In81": "Si55 2.75", "C82": "H87 1.08, C86 1.36, C83 1.49", "C83": "H79 1.10, H88 1.10, C82 1.49, C84 1.49", "C84": "H89 1.08, C85 1.35, C83 1.49", "C85": "H90 1.08, C84 1.35, C86 1.47", "C86": "H91 1.08, C82 1.36, C85 1.47"}, "hirshfeld_charges_e": {"Si55": -0.09, "H79": 0.04, "In81": 0.24, "C82": -0.03, "C83": -0.07, "C84": -0.04, "C85": -0.06, "C86": -0.07}, "gap_eV": {"r²SCAN+rVV10": 1.48, "HSE06-D3(BJ)": 1.85}, "dipole_e_Å": 0.54}, {"state": "the surface after the step", "is": "a minimum", "lengths_Å": {"In81–Si55": 2.76}, "stiff_vibrations_per_cm": [2146], "bonded_neighbours_Å": {"Si55": "Si42 2.37, Si47 2.40, Si54 2.42, In81 2.76", "In81": "Si55 2.76, Si47 3.16"}, "hirshfeld_charges_e": {"Si55": -0.11, "In81": 0.28}, "gap_eV": {"r²SCAN+rVV10": 1.47, "HSE06-D3(BJ)": 1.84}, "band_edges_from_the_vacuum_eV": {"r²SCAN+rVV10": {"highest_filled": -4.79, "lowest_empty": -3.32}, "HSE06-D3(BJ)": {"highest_filled": -4.94, "lowest_empty": -3.1}}, "dipole_e_Å": 0.21, "other_bonds_since_the_reactants": "Si47–In81 formed"}, {"state": "the leaving gas", "is": "a molecule of C₅H₆", "lengths_Å": {"H79–C83": 1.1}, "bonded_neighbours_Å": {"H79": "C83 1.10", "C82": "H87 1.08, C86 1.35, C83 1.50", "C83": "H79 1.10, H88 1.10, C82 1.50, C84 1.50", "C84": "H89 1.08, C85 1.35, C83 1.50", "C85": "H90 1.08, C84 1.35, C86 1.46", "C86": "H91 1.08, C82 1.35, C85 1.46"}, "hirshfeld_charges_e": {"H79": 0.06, "C82": -0.05, "C83": -0.07, "C84": -0.05, "C85": -0.06, "C86": -0.06}, "homo_lumo_gap_eV": {"r²SCAN+rVV10": 4.14, "HSE06-D3(BJ)": 4.99}}]}, "structures": {"about": "Positions in Å of the reacting groups and the atoms that hold them, with the vacuum along +z. The slab is periodic in its plane, so two bonded atoms may be printed a cell apart. The minima and saddles are r²SCAN+rVV10's.", "the path's start": "Si42 6.87 9.44 13.71; Si47 9.59 12.15 13.75; Si54 10.37 8.65 14.92; Si55 8.67 10.34 14.93; H79 8.29 10.67 16.34; In81 7.99 13.45 17.43; C82 8.11 12.58 19.90; C83 7.36 11.62 19.18; C84 6.14 12.21 18.79; C85 6.13 13.55 19.26; C86 7.35 13.78 19.95; H87 9.08 12.43 20.35; H88 7.66 10.59 18.99; H89 5.34 11.72 18.24; H90 5.32 14.26 19.14; H91 7.63 14.69 20.44", "the saddle": "Si42 6.90 9.46 13.73; Si47 9.58 12.14 13.72; Si54 10.36 8.67 14.93; Si55 8.65 10.37 15.04; H79 8.11 10.19 16.73; In81 8.10 13.00 16.37; C82 8.65 10.56 18.72; C83 7.66 9.78 18.03; C84 6.46 10.57 17.99; C85 6.76 11.83 18.48; C86 8.13 11.83 18.93; H87 9.66 10.24 18.93; H88 7.69 8.71 17.92; H89 5.51 10.26 17.57; H90 6.06 12.65 18.60; H91 8.63 12.65 19.43", "the path's end": "Si42 6.90 9.46 13.74; Si47 9.57 12.11 13.69; Si54 10.33 8.70 14.94; Si55 8.63 10.41 15.06; H79 8.22 8.38 17.25; In81 8.07 12.29 17.00; C82 9.27 9.62 18.73; C83 8.15 8.72 18.29; C84 6.92 9.51 18.62; C85 7.28 10.65 19.26; C86 8.74 10.72 19.33; H87 10.32 9.38 18.62; H88 8.17 7.80 18.90; H89 5.92 9.17 18.42; H90 6.61 11.38 19.68; H91 9.30 11.51 19.81"}, "run_times": ["search for the step's paths with the learned potential PET-MAD and D3(BJ) (91 atoms): 1,367 s on 16 vCPUs (Intel Xeon).", "first guesses at the step's saddles with the learned potential PET-MAD and D3(BJ) (91 atoms): 438 s on 16 vCPUs (AMD EPYC).", "searches for saddles and their ends with a learned potential, and not DFT, 3 runs (91 atoms): 11 to 105 s each on one shared H100.", "relaxations with a learned potential, and not DFT, 2 runs (80 to 91 atoms): 15 to 32 s each on one shared H100.", "checks of the proposed structures with the learned potential PET-MAD and D3(BJ), 2 runs (91 atoms): 37 to 70 s each on 8 vCPUs (Intel Xeon).", "search for the lowest product with the learned potential PET-MAD and D3(BJ) (91 atoms): 105 s on 16 vCPUs (Intel Xeon).", "single points of a molecule or a capped cluster in HSE06-D3(BJ), ωB97M-V, r²SCAN+rVV10, in a triple-zeta basis, in PySCF, 3 runs (11 to 25 atoms): 35 to 238 s each on 8 vCPUs (AMD EPYC, Intel Xeon).", "single points of a molecule or a capped cluster in HSE06-D3(BJ), ωB97M-V, r²SCAN+rVV10, in a triple-zeta basis, in PySCF, 4 runs (25 to 36 atoms): 194 to 670 s each on 16 vCPUs (AMD EPYC)."]}